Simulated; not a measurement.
{"formula": "LaPdAg4", "space_group": "F-43m", "property": "plasma frequency and Fermi velocity", "method": {"name": "r²SCAN", "program": "The DFT code and BoltzTraP2 26.3.1", "known_error": "In our tests on 28 metals, its plasma frequencies missed the measured ones by 13% in the median and were mostly too high, most of all in the magnets Fe and FeSn, at 1.7 and 2.6 times the measured."}, "notes": ["BoltzTraP2 interpolated the bands from 413 irreducible k-points. The sums over the Fermi surface are at 300 K, without spin–orbit coupling. The plasma frequency is Drude's, unscreened. All electrons are taken to have one mean free path λ, which isn't calculated. Correlations that make electrons heavier are left out."], "structure": {"cell": {"a": 7.807}, "sites": [["La", "4a", 0, 0, 0], ["Pd", "4c", 0.25, 0.25, 0.25], ["Ag", "16e", 0.6241, 0.6241, 0.6241]], "relaxed_in": "r²SCAN", "starting_structure": "a calculated one from the Alexandria database"}, "values": {"plasma_frequency_eV": 4.15, "rms_fermi_velocity_1e5_m_per_s": 4.32, "resistivity_times_mean_free_path_1e-16_ohm_m2": 14.6}, "ground_state": {"method": "r²SCAN", "program": "dft", "energy_above_hull_meV_per_atom": 70, "magnetic_order": "none"}, "notes_on_the_results": {"notes": ["On their own k-mesh, these sums have 0.70 states per eV and atom at the Fermi level."]}, "run_times": {"this_property": ["r²SCAN single point with band energies, 6 runs (6 atoms, 7×7×7 k-mesh): from 9 s (bands at 35 k-points) to 43 s (bands at 320 k-points) on 4 vCPUs (AMD EPYC), summing to 2.9 min.", "r²SCAN single point with band energies (6 atoms, 7×7×7 k-mesh, bands at 413 k-points): 12 s on 16 vCPUs (AMD EPYC).", "BoltzTraP2, band interpolation and Boltzmann transport, 4 runs (6 atoms, 4 bands): from 7 s (165 irreducible k-points) to 8 s (413 irreducible k-points) on 4 vCPUs (AMD EPYC), summing to 31 s.", "Together these used 17 vCPU-minutes."]}}